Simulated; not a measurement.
{"formula": "Ba4TiBi4", "space_group": "P-43n", "property": "electric field gradients and quadrupole couplings", "method": {"name": "r²SCAN+rVV10", "program": "dft", "known_error": "In our tests on 74 crystals, 83 quadrupole couplings of various elements lay typically 10% from the measured ones, and within 25% four times in five, though small ones can be far off."}, "notes": ["The gradients are for atoms at rest. Vzz is the tensor's principal value of largest size. A coupling is the size of eQVzz/h, for the isotope's tabulated quadrupole moment Q (Stone, IAEA, INDC(NDS)-0833, 2021, and for Bi arXiv:2503.19488). A site's number counts its element's sites in the structure's order. The gradients are calculated with harder PAW data than usual, which can change the gradients at elements other than Bi by about a tenth.", "Spin–orbit coupling is left out, which can move the gradients at and beside Bi. In our tests it moved some heavy elements' by next to nothing, and Bi's in Bi₂Se₃ by over half.", "The remaining notes are on the crystal's structure and ground state.", "Without spin–orbit coupling, the gap in r²SCAN+rVV10 of a compound of Pb, Bi or Po can be far wider than the real one, as it is in PbTe and Bi₂Te₃.", "With spin–orbit coupling a gap in r²SCAN+rVV10 is usually too narrow, so it needn't be nearer the real one than the gap without."], "caution": "Some of these results are doubtful; see the notes after them.", "values": {"sites": {"Ba1": {"Vzz_1e21_V_per_m2": -2.58, "asymmetry": 0.0, "isotope": "137Ba", "quadrupole_coupling_size_MHz": 14.7, "highest_NQR_line_MHz": 7.37}, "Ba2": {"Vzz_1e21_V_per_m2": 1.27, "asymmetry": 0.86, "isotope": "137Ba", "quadrupole_coupling_size_MHz": 7.27, "highest_NQR_line_MHz": 4.06}, "Ti1": {"Vzz_1e21_V_per_m2": 0.0}, "Ti2": {"Vzz_1e21_V_per_m2": 0.52, "asymmetry": 0.0, "isotope": "49Ti", "quadrupole_coupling_size_MHz": 3.08, "highest_NQR_line_MHz": 0.66}, "Bi1": {"Vzz_1e21_V_per_m2": -14.4, "asymmetry": 0.0, "Vzz_axis": "along ⟨111⟩ (towards a neighbouring Ti)", "isotope": "209Bi", "quadrupole_coupling_size_MHz": 147, "highest_NQR_line_MHz": 24.5}, "Bi2": {"Vzz_1e21_V_per_m2": -15.2, "asymmetry": 0.18, "Vzz_axis": "along ⟨111⟩ (towards a neighbouring Ti)", "isotope": "209Bi", "quadrupole_coupling_size_MHz": 155, "highest_NQR_line_MHz": 25.7}}}, "structure": {"cell": {"a": 14.449}, "sites": [["Ba", "8e", 0.1452, 0.1452, 0.1452], ["Ba", "24i", 0.0974, 0.3546, 0.8639], ["Ti", "2a", 0, 0, 0], ["Ti", "6c", 0.25, 0.5, 0], ["Bi", "8e", 0.3909, 0.3909, 0.3909], ["Bi", "24i", 0.1084, 0.355, 0.6142]], "relaxed_in": "r²SCAN+rVV10", "starting_structure": "a guess, made by putting other elements into another crystal's structure, and relaxing or resizing it with learned potentials"}, "ground_state": {"method": "r²SCAN+rVV10", "program": "dft", "energy_above_hull_meV_per_atom": 5, "magnetic_order": "none"}, "notes_on_the_results": {"notes": ["By Löwdin's projections, Bi1's p orbital along the axis of Vzz holds 1.29 electrons, and the two across it 1.33 each on average; Bi2's p orbital along the axis of Vzz holds 1.29 electrons, and the two across it 1.33 each on average. These counts move charge from anions to cations, so they compare only between sites with like neighbours, and to about 0.03 electron. In our tests an imbalance of under 0.2 electron followed the gradient poorly.", "Where the asymmetry is near 1, Vzz's sign and axis say little.", "The remaining notes are on the crystal's structure and ground state.", "The ground state's band edges weren't searched for again with spin–orbit coupling, so its gap with that may be too wide."]}, "run_times": {"this_property": ["r²SCAN+rVV10 single point with electric field gradients (72 atoms, 3×3×3 k-mesh, 800 eV cutoff): 10 min on 32 vCPUs (Intel Xeon).", "r²SCAN+rVV10 single point (72 atoms, 3×3×3 k-mesh): 5.7 min on 16 vCPUs (Intel Xeon).", "Together these used 7.0 vCPU-hours."]}}